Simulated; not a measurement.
{"formula": "TiPd6Au5", "space_group": "Cmmm", "property": "Mössbauer parameters", "of": {"nucleus": "197Au"}, "method": {"name": "r²SCAN", "program": "dft", "known_error": "Those of linear gold(I) were 11 to 38% too small, and those of square-planar gold(III) up to 1.9 mm/s off, most of all where the measured one is near zero."}, "notes": ["Spin–orbit coupling is left out, which can move the gradients at and beside Au. In our tests it moved some heavy elements' by next to nothing, and Bi's in Bi₂Se₃ by over half."], "structure": {"cell": {"a": 4.061, "b": 12.172, "c": 7.731}, "sites": [["Ti", "2a", 0, 0, 0], ["Pd", "4l", 0, 0.5, 0.2365], ["Pd", "8n", 0, 0.1624, 0.2435], ["Au", "2d", 0, 0, 0.5], ["Au", "4i", 0, 0.3344, 0], ["Au", "4j", 0, 0.3345, 0.5]], "relaxed_in": "r²SCAN", "starting_structure": "a calculated one from the Alexandria database"}, "values": {"sites": {"Au1": {"isomer_shift_mm_per_s": null, "quadrupole_splitting_mm_per_s": -0.47, "Vzz_1e21_V_per_m2": -4.27, "asymmetry": 0.48, "Vzz_axis": "along b"}, "Au2": {"isomer_shift_mm_per_s": null, "quadrupole_splitting_mm_per_s": -0.77, "Vzz_1e21_V_per_m2": -7.24, "asymmetry": 0.08, "Vzz_axis": "along c"}, "Au3": {"isomer_shift_mm_per_s": null, "quadrupole_splitting_mm_per_s": 0.33, "Vzz_1e21_V_per_m2": 2.86, "asymmetry": 0.74, "Vzz_axis": "along b"}}}, "ground_state": {"method": "r²SCAN", "program": "dft", "energy_above_hull_meV_per_atom": 0, "magnetic_order": "none"}, "notes_on_the_results": {"notes": ["The parameters are for atoms at rest. Velocities are for the γ ray of 77.3 keV. The splitting has the sign of eQVzz, for the ground level's tabulated quadrupole moment Q of +547 mb (Stone, IAEA, INDC(NDS)-0833, 2021). A site's number counts its element's sites in the structure's order.", "At Au1 the isomer shift comes out as +0.57 mm/s.", "At Au2 the isomer shift comes out as +2.10 mm/s.", "At Au3 the isomer shift comes out as +0.43 mm/s.", "By Löwdin's projections in the DFT code, Au1's d orbitals hold 9.74 electrons, and dxy + dx²−y² − (dxz + dyz)/2 − dz² is +0.01, with z along the axis of Vzz; Au2's d orbitals hold 9.67 electrons, and dxy + dx²−y² − (dxz + dyz)/2 − dz² is −0.03, with z along the axis of Vzz; Au3's d orbitals hold 9.75 electrons, and dxy + dx²−y² − (dxz + dyz)/2 − dz² is 0.00, with z along the axis of Vzz. These counts move charge from anions to cations, so they compare only between sites with like neighbours, and to about 0.03 electron. A positive imbalance makes Vzz more positive, but uneven p orbitals, which aren't counted, often outweigh it.", "The isomer shift is against a source in Pt, from the density at the nucleus by a straight line that is fitted to the measured shifts of 12 sites. It misses those by nearly a fifth of their range, so the shift isn't given as a value."]}, "run_times": {"this_property": ["r²SCAN single point with electric field gradients (12 atoms, 960 k-points): 98 s on 4 vCPUs (Intel Xeon).", "r²SCAN single point with electric field gradients on a coarser k-mesh as a check (12 atoms, 480 k-points): 49 s on 4 vCPUs (Intel Xeon).", "r²SCAN single point (12 atoms, 480 k-points): 17 s on 16 vCPUs (AMD EPYC).", "Together these used 14 vCPU-minutes."]}}